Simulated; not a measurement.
{"material": "amorphous SiO₂/largely crystalline HfO₂ with an oxide layer of 75% Ca and 25% Zr", "family": "dipole layers between amorphous silica and largely crystalline hafnia", "design": {"dopant": "Ca", "codopant": "Zr", "share": 25}, "added_cations_1e14_per_cm2": {"Ca": 5.44, "Zr": 1.81}, "method": "Learned potentials made this structure. NEP89 quenched the two films, and PET-MAD relaxed them, and then, with every mass set to 25 u, melted the middle of the stack at 5000 K, held it at 3200 K for 4.5 ps, cooled it to 1400 K in 9 ps and then to 100 K, and relaxed it. r²SCAN at 500 eV (PAW, Γ point, dipole correction) then relaxed it for up to 12 steps, towards 0.12 eV/Å. Atoms tagged 0 stayed where the potentials put them, and those tagged 2 moved as one body. The undoped stacks' and crystalline oxides' values were calculated beforehand in the DFT code, with the same PAW files. A threshold shift is the vacuum step of a blank, which is the same stack with a layer of HfO₂, less this stack's.", "check_against_measurements": "This method missed its check: for six elements, differences between mean shifts were 0.32 V off, where 0.25 was allowed and predicting no change gives 0.44. That supports a large change's direction, and not its size. The other quantities are unchecked. No measured shift was compared for Ca. No measured shift was compared for Zr.", "limits": "There is no silicon channel, gate metal or fixed charge, and the layer was put at the interface by hand. The potentials have no explicit long-range electrostatics. PET-MAD's energies favour large dipoles more than r²SCAN's do, so it probably exaggerates differences between layers. The slab's free faces can set its gap. The melt's height is fixed by an assumed volume for each oxide, which the added thickness mostly repeats.", "note": "This is one small glass. Its step scatters from glass to glass by 0.6 to 1.2 V, depending on the layer, so only the mean of many is a prediction. A state's shares are as the DFT code divides it among the atoms, and another division would give other shares.", "zero_of_the_shifts": "The blank only adds HfO₂ to HfO₂, which should shift nothing, yet its vacuum step lies 0.26 ± 0.05 V from that of the stack with no layer, for an unknown cause. So the zero of these shifts is unsure by about that much, and those from the blank were mostly more negative than the measured ones.", "threshold_shift_of_all_cells_V": {"mean": -0.646, "standard_error": 0.07, "cells": 127, "mean_from_the_stack_with_no_layer": -0.382}, "r2SCAN": {"vacuum_step_hafnia_less_silica_eV": -0.227, "slab_gap_eV": 3.721, "highest_filled_state_shares": {"O": 0.96, "Si": 0.0, "Hf": 0.04, "Ca": 0.0, "Zr": 0.0}, "lowest_empty_state_shares": {"O": 0.65, "Si": 0.17, "Hf": 0.02, "Ca": 0.16, "Zr": 0.0}, "threshold_shift_V": -0.864, "largest_force_left_eV_per_angstrom": 0.079, "dopants": {"Ca": {"effective_coordination_number": 4.1, "oxygen_bond_angstrom": 2.295, "share_of_its_oxygens_on_Si": 0.57, "share_of_its_oxygens_on_Hf": 0.52}, "Zr": {"effective_coordination_number": 5.15, "oxygen_bond_angstrom": 2.084, "share_of_its_oxygens_on_Si": 0.25, "share_of_its_oxygens_on_Hf": 0.83}}, "Si_O_Si_bridges": 43, "oxygens_on_one_Si": 10, "O_O_bonds": 0}, "structure_from_the_learned_potentials": {"cell_angstrom": [10.5, 10.5, 29.0], "elements": "O O O Si O O Si Si O O O O O O Si O O Si Si O O O Si O O Si Si Si Si O O O Si Si O O O O O O O O O Si O Si O O O O O O Si Si Si O Si O Si O Si O O Si O Si Si O O O O O O O Hf Hf O O O Hf O O O Hf O Hf Hf O O O O Hf O Hf O O Hf O Hf O Hf O O Hf O Hf O O O O O O Hf O O O O Hf Hf Hf O O O O O Hf O Hf O O O Hf Hf Hf O O Hf O Hf O O O O O O O Ca Ca Ca Zr O O Ca O Ca Zr O O O Ca O O", "tags": "010101000100110001111001111100000010100001110011001100111000000011110011212111122111122221111111211112222122122221112211222111121211211221221121111111111111111111", "positions_angstrom": [[1.491, 1.993, 8.911], [2.08, 4.268, 10.179], [9.067, 2.102, 5.405], [2.957, 9.779, 11.511], [9.126, 8.83, 7.563], [2.146, 5.436, 12.41], [10.117, 4.784, 8.287], [3.852, 3.66, 6.574], [1.049, 8.034, 7.629], [3.937, 8.935, 10.485], [8.272, 7.332, 5.562], [5.706, 0.946, 8.132], [7.58, 2.303, 9.685], [0.201, 10.224, 8.881], [5.2, 6.271, 7.188], [8.322, 10.027, 5.367], [3.523, 3.583, 8.134], [0.735, 0.881, 9.829], [2.498, 4.298, 13.549], [0.975, 4.089, 14.199], [7.963, 7.838, 11.279], [2.605, 4.09, 5.662], [10.39, 8.672, 8.565], [3.881, 0.395, 12.286], [9.46, 5.633, 14.629], [8.962, 2.946, 10.427], [7.626, 9.47, 11.351], [0.345, 5.307, 15.277], [1.323, 4.971, 6.036], [8.034, 4.657, 5.759], [4.728, 7.453, 6.183], [4.507, 6.543, 8.636], [7.152, 0.854, 8.883], [3.943, 8.838, 6.478], [2.529, 6.874, 10.095], [4.949, 4.838, 6.484], [9.704, 4.371, 9.831], [9.481, 3.463, 7.583], [6.614, 1.457, 5.686], [8.233, 0.871, 7.664], [0.058, 4.29, 5.297], [7.171, 10.135, 9.914], [2.92, 2.873, 12.879], [3.634, 7.807, 9.31], [1.112, 4.947, 7.664], [1.286, 8.006, 6.017], [10.058, 1.767, 10.537], [3.79, 2.3, 10.425], [4.82, 10.1, 6.052], [6.773, 6.34, 7.45], [8.392, 3.518, 11.815], [10.221, 7.842, 9.924], [9.26, 3.594, 5.966], [5.319, 1.043, 6.542], [2.706, 3.001, 9.397], [4.437, 5.217, 11.134], [4.041, 2.008, 12.045], [9.29, 6.03, 7.647], [9.034, 8.709, 5.938], [0.013, 8.662, 5.289], [8.076, 6.075, 6.566], [2.578, 8.879, 5.628], [1.52, 6.485, 5.539], [8.101, 0.973, 6.041], [6.713, 9.924, 12.554], [2.899, 5.496, 10.922], [9.615, 8.194, 11.415], [10.406, 7.454, 12.559], [3.565, 8.89, 8.057], [4.25, 2.17, 6.146], [5.519, 2.459, 12.448], [9.26, 9.808, 11.54], [6.883, 5.335, 23.005], [5.262, 9.388, 17.314], [4.171, 5.572, 23.105], [4.786, 8.861, 19.348], [5.842, 0.161, 19.715], [7.59, 8.867, 16.206], [4.422, 3.448, 19.936], [4.288, 1.669, 23.144], [8.195, 0.22, 23.147], [6.814, 7.851, 18.998], [6.997, 3.724, 19.709], [1.262, 8.402, 18.629], [4.546, 6.922, 18.216], [6.952, 7.262, 22.318], [1.389, 3.528, 21.536], [5.249, 7.285, 23.538], [10.469, 3.452, 23.124], [1.919, 4.207, 19.648], [1.265, 9.075, 16.666], [3.168, 10.3, 16.657], [6.664, 2.408, 17.445], [9.604, 9.817, 16.466], [0.132, 0.85, 17.32], [4.948, 7.102, 15.534], [9.545, 9.042, 22.94], [3.449, 9.615, 20.979], [3.688, 5.318, 19.378], [1.832, 6.424, 17.873], [9.788, 1.142, 19.122], [8.012, 8.02, 23.711], [8.298, 6.145, 21.174], [9.161, 5.072, 22.699], [5.678, 1.918, 21.711], [5.434, 2.041, 19.08], [2.702, 2.078, 22.063], [4.881, 5.359, 21.29], [5.606, 0.718, 15.139], [2.317, 4.984, 22.542], [2.966, 10.461, 23.304], [8.47, 8.975, 21.23], [6.373, 3.84, 21.557], [8.312, 0.187, 18.165], [3.03, 9.358, 18.489], [4.258, 1.333, 17.729], [10.244, 6.732, 23.184], [4.16, 8.898, 22.774], [3.376, 6.136, 16.352], [6.773, 0.302, 16.743], [4.618, 3.619, 23.619], [5.479, 10.479, 23.265], [8.006, 3.259, 22.603], [1.496, 6.507, 15.185], [0.267, 7.059, 19.892], [8.708, 7.552, 19.575], [8.344, 1.242, 20.76], [9.372, 1.764, 22.481], [0.37, 4.516, 16.688], [0.193, 0.314, 23.092], [3.833, 4.558, 17.405], [7.869, 4.067, 17.996], [6.815, 0.079, 21.639], [0.367, 5.143, 18.724], [9.726, 8.417, 18.04], [2.864, 7.312, 23.0], [1.674, 0.182, 21.571], [2.821, 6.918, 20.308], [1.281, 6.789, 21.793], [5.786, 8.733, 21.371], [0.349, 1.842, 20.954], [10.473, 4.953, 21.092], [0.823, 8.758, 21.907], [0.722, 10.181, 19.726], [8.926, 5.742, 18.596], [1.77, 0.179, 10.843], [7.219, 1.327, 13.628], [9.928, 5.235, 12.516], [6.132, 3.945, 10.952], [6.36, 7.358, 16.957], [10.374, 9.659, 14.586], [9.676, 3.183, 18.6], [5.154, 9.172, 14.078], [2.365, 8.779, 12.587], [0.558, 2.244, 15.748], [1.364, 8.476, 14.331], [6.92, 5.426, 16.936], [8.386, 0.839, 15.548], [2.539, 1.425, 15.74], [4.346, 2.768, 15.937], [3.484, 4.688, 14.751], [3.179, 9.117, 15.04]]}, "structure_after_r2SCAN": {"cell_angstrom": [10.5, 10.5, 29.0], "elements": "O O O Si O O Si Si O O O O O O Si O O Si Si O O O Si O O Si Si Si Si O O O Si Si O O O O O O O O O Si O Si O O O O O O Si Si Si O Si O Si O Si O O Si O Si Si O O O O O O O Hf Hf O O O Hf O O O Hf O Hf Hf O O O O Hf O Hf O O Hf O Hf O Hf O O Hf O Hf O O O O O O Hf O O O O Hf Hf Hf O O O O O Hf O Hf O O O Hf Hf Hf O O Hf O Hf O O O O O O O Ca Ca Ca Zr O O Ca O Ca Zr O O O Ca O O", "tags": "010101000100110001111001111100000010100001110011001100111000000011110011212111122111122221111111211112222122122221112211222111121211211221221121111111111111111111", "positions_angstrom": [[1.491, 1.993, 8.911], [2.052, 4.261, 10.144], [9.067, 2.102, 5.405], [2.885, 9.748, 11.497], [9.126, 8.83, 7.563], [2.034, 5.403, 12.361], [10.117, 4.784, 8.287], [3.852, 3.66, 6.574], [1.049, 8.034, 7.629], [3.894, 8.906, 10.488], [8.272, 7.332, 5.562], [5.706, 0.946, 8.132], [7.544, 2.306, 9.661], [0.19, 10.229, 8.856], [5.2, 6.271, 7.188], [8.322, 10.027, 5.367], [3.523, 3.583, 8.134], [0.711, 0.889, 9.81], [2.327, 4.217, 13.474], [0.793, 4.01, 14.084], [7.916, 7.808, 11.208], [2.605, 4.09, 5.662], [10.39, 8.672, 8.565], [3.814, 0.36, 12.261], [9.271, 5.553, 14.486], [8.919, 2.941, 10.401], [7.568, 9.433, 11.334], [0.147, 5.225, 15.155], [1.323, 4.971, 6.036], [8.034, 4.657, 5.759], [4.728, 7.453, 6.183], [4.507, 6.543, 8.636], [7.152, 0.854, 8.883], [3.943, 8.838, 6.478], [2.481, 6.855, 10.039], [4.949, 4.838, 6.484], [9.685, 4.371, 9.823], [9.481, 3.463, 7.583], [6.614, 1.457, 5.686], [8.233, 0.871, 7.664], [0.058, 4.29, 5.297], [7.153, 10.13, 9.899], [2.749, 2.806, 12.776], [3.612, 7.794, 9.306], [1.112, 4.947, 7.664], [1.286, 8.006, 6.017], [10.016, 1.764, 10.498], [3.782, 2.29, 10.404], [4.82, 10.1, 6.052], [6.773, 6.34, 7.45], [8.331, 3.512, 11.776], [10.21, 7.841, 9.915], [9.26, 3.594, 5.966], [5.319, 1.043, 6.542], [2.7, 2.996, 9.39], [4.374, 5.257, 11.146], [3.941, 1.97, 12.03], [9.29, 6.03, 7.647], [9.034, 8.709, 5.938], [0.013, 8.662, 5.289], [8.076, 6.075, 6.566], [2.578, 8.879, 5.628], [1.52, 6.485, 5.539], [8.101, 0.973, 6.041], [6.622, 9.848, 12.519], [2.834, 5.497, 10.907], [9.557, 8.175, 11.39], [10.324, 7.405, 12.527], [3.565, 8.89, 8.057], [4.25, 2.17, 6.146], [5.387, 2.468, 12.495], [9.197, 9.779, 11.533], [6.625, 5.206, 22.854], [5.013, 9.242, 17.178], [3.913, 5.443, 22.954], [4.528, 8.73, 19.214], [5.597, 0.025, 19.552], [7.299, 8.746, 16.022], [4.146, 3.304, 19.814], [4.029, 1.54, 22.994], [7.937, 0.091, 22.996], [6.574, 7.72, 18.85], [6.728, 3.6, 19.555], [1.018, 8.271, 18.457], [4.305, 6.779, 18.076], [6.694, 7.133, 22.168], [1.131, 3.399, 21.385], [4.991, 7.156, 23.387], [10.211, 3.323, 22.974], [1.661, 4.078, 19.499], [1.069, 8.923, 16.482], [2.947, 10.206, 16.53], [6.431, 2.279, 17.325], [9.341, 9.68, 16.296], [-0.109, 0.666, 17.189], [4.722, 6.988, 15.415], [9.287, 8.913, 22.79], [3.196, 9.503, 20.826], [3.426, 5.18, 19.261], [1.6, 6.298, 17.754], [9.539, 0.994, 18.986], [7.753, 7.891, 23.561], [8.04, 6.016, 21.023], [8.903, 4.942, 22.548], [5.42, 1.789, 21.561], [5.202, 1.927, 18.978], [2.443, 1.949, 21.912], [4.623, 5.23, 21.14], [5.385, 0.616, 15.065], [2.059, 4.855, 22.391], [2.708, 10.332, 23.154], [8.212, 8.846, 21.079], [6.115, 3.711, 21.406], [8.069, 0.001, 18.063], [2.78, 9.23, 18.343], [4.071, 1.189, 17.605], [9.986, 6.602, 23.034], [3.902, 8.77, 22.624], [3.162, 6.022, 16.269], [6.51, 0.17, 16.696], [4.36, 3.49, 23.469], [5.221, 10.35, 23.114], [7.748, 3.13, 22.452], [1.308, 6.406, 15.072], [0.011, 6.944, 19.738], [8.466, 7.437, 19.425], [8.083, 1.122, 20.608], [9.114, 1.635, 22.331], [0.14, 4.439, 16.559], [-0.065, 0.185, 22.941], [3.586, 4.422, 17.298], [7.626, 3.937, 17.854], [6.557, -0.05, 21.488], [0.111, 5.036, 18.607], [9.488, 8.25, 17.841], [2.606, 7.183, 22.85], [1.416, 0.053, 21.42], [2.568, 6.798, 20.167], [1.023, 6.66, 21.642], [5.528, 8.604, 21.221], [0.092, 1.712, 20.796], [10.213, 4.82, 20.927], [0.565, 8.629, 21.757], [0.452, 10.03, 19.576], [8.665, 5.615, 18.456], [1.741, 0.193, 10.817], [7.019, 1.26, 13.638], [9.86, 5.2, 12.404], [6.07, 3.964, 11.06], [6.132, 7.208, 16.836], [10.156, 9.549, 14.44], [9.43, 3.039, 18.406], [5.073, 9.014, 14.087], [2.202, 8.733, 12.488], [0.324, 2.189, 15.751], [1.185, 8.398, 14.248], [6.67, 5.273, 16.764], [8.149, 0.729, 15.489], [2.303, 1.357, 15.662], [4.147, 2.659, 15.844], [3.314, 4.58, 14.671], [3.019, 9.077, 14.894]]}, "run_times": ["melt and quench of 2 cells with the learned potential PET-MAD, 64 runs (162 atoms): 1,955 to 5,903 s each on 4 vCPUs (AMD EPYC, Intel Xeon).", "r²SCAN relaxation, 127 runs (162 atoms): 81 to 926 s each on 16 vCPUs (AMD EPYC, Intel Xeon).", "HSE06 single point, 4 runs (162 atoms): 489 to 983 s each on 16 vCPUs (AMD EPYC, Intel Xeon)."]}